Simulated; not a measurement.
{"formula": "Mg3ZnO4", "space_group": "Cm", "property": "point defect", "of": {"defect": "F on O's site", "site": ["O", "2a", 0.3032, 0, 0.3046]}, "method": {"name": "r²SCAN supercell at one k-point, searched from several starting structures in PBEsol, corrected for its size, and set against HSE06's band edges", "program": "VASP 6.6.1, with our DFT code for the band edges and the permittivity, and pydefect 0.10.1 for the correction", "known_error": "Twenty donors' levels were 0.15 eV from measured ones on average, but the seven deeper than 0.1 eV were 0.4 off and the worst 1.4; formation energies were 0.5 eV off for Schottky and Frenkel pairs, nearly all in halides, and a like calculation of neutral oxygen vacancies was 0.8 eV off."}, "notes": ["The remaining notes are on the crystal's structure and ground state.", "The gap in r²SCAN is typically 20 to 30% too narrow, by our tests."], "caution": "Some of these results are doubtful; see the notes after them.", "values": {"host_band_gap_eV": 4.32, "stable_charges": [1, 0], "further_charges_may_be_stable": true, "transition_levels": [{"charges": "+1/0", "above_valence_band_eV": 4.21, "below_conduction_band_eV": 0.11, "kind": "shallow donor"}], "formation_energy_with_fermi_level_at_valence_band_top_eV": {"+1": -2.32, "0": 1.89, "-1": 6.35}, "formation_energy_with_fermi_level_in_mid_gap_eV": -0.16, "growth_for_these_energies": {"favours_the_defect": "most", "chemical_potentials_from_elements_at_0_K_eV": {"F": -4.42, "O": -3.27}, "in_equilibrium_with": ["the phases into which the crystal would decompose, in its place", "elemental Zn", "solid MgO from the Materials Project", "solid MgF₂ from the Materials Project"]}}, "structure": {"cell": {"a": 11.656, "b": 3.274, "c": 5.655, "beta": 119}, "sites": [["Mg", "2a", 0, 0, 0], ["Mg", "2a", 0.2488, 0, 0.915], ["Mg", "2a", 0.498, 0, 0.5028], ["Zn", "2a", 0.7461, 0, 0.4172], ["O", "2a", 0.0554, 0, 0.723], ["O", "2a", 0.3032, 0, 0.3046], ["O", "2a", 0.5503, 0, 0.2197], ["O", "2a", 0.8053, 0, 0.8086]], "relaxed_in": "r²SCAN", "starting_structure": "an ordered model of a disordered alloy, made by putting other elements into a structure from the Materials Project or the Crystallography Open Database and relaxing it with the learned potential PET-OMat"}, "ground_state": {"method": "r²SCAN", "program": "our DFT code", "energy_above_hull_meV_per_atom": 82, "magnetic_order": "none"}, "notes_on_the_results": {"notes": ["Charges from +1 to −1 were calculated, in a supercell of 72 atoms whose images lie 9.8 Å apart. There, at one mean-value k-point, away from Γ, VASP relaxed eleven defect structures with PBEsol, and then, with r²SCAN, the best at each charge that the defect held. A relaxation stops, often at its first step in the second functional, once it is predicted to gain under 4 meV more in the first or 8 meV in the second, and that gain is counted. One that runs out of steps may have up to 50 meV left. The size correction (after Kumagai and Oba) uses a static permittivity of 5.9 to 7.2 by axis. Of three sites it is on the one that is lowest at a charge of +1, by 0.04 and 0.17 eV in PBEsol. Its other charges were started only there, and on another site its levels may differ. Of the four sites that O has, only three were calculated.", "Aligned by the mean electrostatic potential, HSE06's valence-band top lies 0.88 eV below r²SCAN's, and its conduction-band bottom 0.25 eV above r²SCAN's, whose gap is 3.20 eV with the supercell's settings. Unless it is said below, a deep level stays put while those edges move, so its depth changes by that edge's shift.", "The level (+1/0) is shallow: no deeper state of its electron was found by a search that began in PBEsol, and a hydrogen-like model with a calculated band mass of 0.33 free-electron masses binds it by roughly 0.11 eV. No negative state was found to be stable in the gap (though the crossing (+1/−1) lies only 0.01 eV inside the conduction band).", "At a charge of +1, it has 2 Mg at 2.01 Å and 2 Zn at 2.31 Å, where O had 2 Mg at 1.98 Å and 2 Zn at 1.99 Å.", "At a charge of −1 it or the atoms near it can rearrange, but the best such structure that was found misses being stable by 0.13 eV where it comes nearest: it has 3 Mg at 1.93 to 2.31 Å and 1 Zn at 2.31 Å, where O had 2 Mg at 1.98 Å and 2 Zn at 1.99 Å, and lies 1.6 Å off the site.", "These energies put the crystal 82 meV per atom above its competing phases of other formulas, so it is taken as level with them, which narrows the chemical potentials' range or fixes them.", "At a charge of −1 each of the search's usual starting structures that settled in PBEsol left the extra electrons in its conduction band, which lies too low, or just below it, in an orbital that reaches far from the defect. In the perfect supercell, the best of nine other k-points puts the lowest empty level 0.96 eV higher than the usual one does. So four distorted starting structures were relaxed again at that k-point, whose total energies can't be set against the usual one's. The lowest structure that kept those electrons localised was relaxed in r²SCAN at the usual k-point, and kept them there too. Their orbital's largest share, 25%, is on one Zn. In that structure two Zn have closed up from 3.27 to 2.67 Å apart, and have 18% and 25% of the orbital.", "F₂ and O₂ are taken as no richer than at 1000 K and 1 bar, and all else is at 0 K. With the Fermi level less than 2.32 eV above the valence-band top its energy is below zero, so it would form until it had pushed the Fermi level back. No growth is in equilibrium with so unstable a crystal. Its own atoms' chemical potentials are on average 0.08 eV higher than those that are used, and one element's may be several times that, which would shift the formation energies, but not the levels.", "A DX centre isn't ruled out, since the search tried only a few distorted starting structures at a charge of −1. Only the nearest neighbours are listed, so longer bonds may be left out. HSE06 often makes so wide a gap too narrow, by a few tenths of an eV or, in the widest, by over 2 eV, so levels may lie further from one edge or both than is given, and one just inside the true gap may be missed. The edges' error also passes into the formation energies of charged states, and of those with a shallow or localised carrier.", "The remaining notes are on the crystal's structure and ground state.", "Another structure of this formula, one from the Materials Project in space group Pm-3m, lies 60 meV per atom below the crystal."]}, "run_times": {"this_property": ["Our DFT code, r²SCAN single point (8 atoms, 96 k-points): 5 s on 4 vCPUs (AMD EPYC).", "Our DFT code, HSE06 single point (8 atoms, 48 k-points): 14 s on 16 vCPUs (AMD EPYC).", "Our DFT code, r²SCAN single point with band energies (8 atoms, 225 k-points, bands at 4 k-points): 7 s on 4 vCPUs (AMD EPYC).", "Our DFT code, r²SCAN DFPT Γ-point phonons, permittivity and Born charges with their ground state (8 atoms, 96 k-points, further k-points of its own for the field's response): 18 s on 16 vCPUs (Intel Xeon).", "pydefect, finite-size charge corrections, 11 runs: 2 to 3 s each on 4 vCPUs, summing to 27 s.", "Its runs, timed or not, include those on the perfect crystal, and any on an element, but not those behind its hull of competing phases."]}}